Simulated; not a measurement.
{"formula": "In3AlSb4", "space_group": "P-43m", "property": "point defect", "of": {"defect": "interstitial H"}, "method": {"name": "DD-RSH-CAM supercell at one k-point, with the atoms held where r²SCAN+rVV10 left them after a search in PBEsol, and corrected for its size", "program": "Our DFT code for the hybrid's energies, with VASP 6.6.1 for the search and the defect's orbitals, our DFT code for the band gap and the permittivities, and pydefect 0.10.1 for the correction", "known_error": "Hydrogen's levels were 0.13 eV from measured ones on average in eight semiconductors. Those checks against measurement, and any on this hybrid's levels in the notes, took its energies from VASP, and weren't repeated with our DFT code's, which are used here."}, "notes": ["Charges from +1 to −1 were calculated, in a supercell of 48 atoms whose images lie 11.1 Å apart. There, at one mean-value k-point, away from Γ, VASP relaxed eleven defect structures with PBEsol, and then, with r²SCAN+rVV10, the best at each charge that the defect held. A relaxation stops, often at its first step in the second functional, once it is predicted to gain under 4 meV more in the first or 8 meV in the second, and that gain is counted. One that runs out of steps may have up to 50 meV left. The size correction (after Kumagai and Oba) uses a static permittivity of 15.2.", "Only its likeliest places were calculated, so a lower one may have been missed. Only the nearest neighbours are listed, so longer bonds may be left out.", "The remaining notes are on the crystal's structure and ground state.", "Without spin–orbit coupling, a narrow gap in r²SCAN+rVV10 of a compound of Sb, Te, Hg or Tl can be too wide as well as too narrow.", "With spin–orbit coupling a gap in r²SCAN+rVV10 is usually too narrow, so it needn't be nearer the real one than the gap without."], "structure": {"cell": {"a": 6.427}, "sites": [["In", "3c", 0, 0.5, 0.5], ["Al", "1a", 0, 0, 0], ["Sb", "4e", 0.2415, 0.2415, 0.2415]], "relaxed_in": "r²SCAN+rVV10", "starting_structure": "an ordered model of a disordered alloy, made by putting other elements into a structure from the Materials Project or the Crystallography Open Database and relaxing it with the learned potential PET-OMat"}, "values": {"host_band_gap_eV": 0.92, "stable_charges": [1, -1], "transition_levels": [{"charges": "+1/-1", "above_valence_band_eV": 0.49, "below_conduction_band_eV": 0.43}]}, "ground_state": {"method": "r²SCAN+rVV10", "program": "our DFT code", "energy_above_hull_meV_per_atom": 6, "magnetic_order": "none"}, "notes_on_the_results": {"notes": ["VASP then ran DD-RSH-CAM on three of the defect's structures and on the perfect cell, with the atoms held. Those are the states that were stable in r²SCAN or might become so, and the hybrid hasn't tested any other charge. The valence-band top is the perfect cell's highest level, moved by r²SCAN's step from its k-point to the true top, and the gap of 0.9 eV is DD-RSH-CAM's by our DFT code. These values leave out spin–orbit coupling, which narrows the ground state's gap by 0.21 eV. DD-RSH-CAM's share of exact exchange falls from 100% at short range to 8% at long range, which is the inverse of the crystal's electronic permittivity, and is half way between at 0.4 Å. Our DFT code then ran each of VASP's DD-RSH-CAM supercells again, with its own PAW files, starting from VASP's spins, and sought no other spin. The hybrid's energies and forces, the potentials for its size corrections and the perfect cell's levels are all our DFT code's. VASP's runs give only the shapes and heights of the defect's orbitals, which decide whether a state counts, and the atoms' shares of the spin.", "As the Fermi level rises through the gap, the defect's charge goes from +1 to −1. (+1/−1) lies 0.49 eV above the valence-band top and 0.43 eV below the conduction-band bottom. It takes more than one electron at once (negative U), and there the charge 0 lies 0.42 eV higher by a hydrogen-like estimate.", "Counting from the valence-band top, the study from r²SCAN+rVV10's energies, in HSE06's gap of 0.8 eV, has (+1/−1) at 0.41 eV. That puts (+1/−1) 0.43 eV below HSE06's conduction-band bottom.", "At a charge of +1, it has 1 Sb at 1.75 Å and 1 Al at 1.80 Å. At a charge of −1, it has 1 Al at 1.62 Å, and one Al atom has moved 0.9 Å towards it.", "The remaining notes are on the crystal's structure and ground state.", "Another structure of this formula, one built by analogy with a form of In₃GaSb₄, in space group I-42m, lies 5 meV per atom below the crystal."]}, "run_times": {"this_property": ["Our DFT code, r²SCAN DFPT permittivity and Born charges with their ground state (8 atoms, 128 k-points, 128-point k-mesh for the density and further k-points of its own for the field's response): 32 s on 16 vCPUs (AMD EPYC).", "Our DFT code, RPA@r²SCAN dielectric matrix at one q-point with its ground state (8 atoms, 4 k-points, 1,108 empty bands, 150 eV screening cutoff): 18 s on 16 vCPUs (AMD EPYC).", "Our DFT code, DD-RSH-CAM single point (8 atoms, 54 k-points): 34 s on 16 vCPUs (AMD EPYC).", "Our DFT code, DD-RSH-CAM's screened stand-in single point with band energies (8 atoms, 54 k-points, bands at 2 k-points): 49 s on 16 vCPUs (AMD EPYC).", "Our DFT code, r²SCAN single point, 2 runs (8 atoms): 11 s (32 k-points) and 18 s (128 k-points) on 4 vCPUs (Intel Xeon).", "Our DFT code, r²SCAN single point with band energies, 3 runs (8 atoms, 5×5×5 k-mesh): from 14 s (bands at 4 k-points) to 20 s (bands at 36 k-points) on 4 vCPUs (Intel Xeon), summing to 49 s.", "Our DFT code, HSE06 single point with band energies (8 atoms, 54 k-points, bands at 2 k-points): 29 s on 16 vCPUs (AMD EPYC).", "Our DFT code, r²SCAN DFPT Γ-point phonons, permittivity and Born charges with their ground state (8 atoms, 128 k-points, 128-point k-mesh for the density and further k-points of its own for the field's response): 39 s on 16 vCPUs (AMD EPYC).", "pydefect, finite-size charge corrections, 15 runs: 2 to 3 s each on 4 vCPUs, summing to 35 s.", "Our DFT code, DD-RSH-CAM single point of a supercell, 4 runs (1 k-point): from 7.9 min (49 atoms, spin-polarised) to 11 min (48 atoms) on 4 vCPUs (Intel Xeon), summing to 36 min.", "Its runs, timed or not, include those on the perfect crystal, and the semilocal search for the defect's structures."]}}